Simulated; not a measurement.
{"formula": "Fe2Ir6Zn", "space_group": "P4_2/mnm", "property": "magnetic ground state among collinear orders", "method": {"name": "r²SCAN", "program": "dft", "known_error": "On metals of V to Ni other than oxides and halides in our tests, it told rightly whether a magnet has a net moment or is an antiferromagnet in 82 of 96, made strong magnets' net moments 14% too large on average, and gave moments to 13 of 22 that have no magnetic order. Its competing phases and elements may have used any of our builds. Put on one zero, their energies agreed within 0.13 meV per atom in nine of ten, but about one magnetic run in fifty ended in another state."}, "notes": ["The moments are spins alone, and a site's is that within a sphere whose radius is about 0.4 of its atom's shortest bond.", "A label such as Ir1 counts that element's sites, in the structure's order.", "The values with spin–orbit coupling rest on a further run, with no atom moved and the spins started along c. All the others leave it out.", "The polarisation is averaged over about 0.1 eV.", "Moments that are too large can reverse the polarisation's sign, as they do in iron.", "r²SCAN puts the magnetic metals Cr, Fe and Co too low in energy beside many of their compounds, so one that has been made can seem unstable, most of all where that element is among its competing phases.", "In our tests r²SCAN made most magnetic metals' net moments too large, a few by over half. A weak moment can be several times too large, and even a large one may not be real."], "caution": "Some of these results are doubtful; see the notes after them.", "structure": {"cell": {"a": 8.062, "c": 3.821}, "sites": [["Fe", "4f", 0.3282, 0.3282, 0], ["Ir", "4g", 0.3319, 0.6681, 0], ["Ir", "8i", 0.0033, 0.6651, 0], ["Zn", "2a", 0, 0, 0]], "relaxed_in": "r²SCAN", "starting_structure": "a calculated one from the Alexandria database"}, "values": {"magnetic_order": "ferromagnetic", "kind_of_order_is_decided_in_this_method": false, "net_moment_μB_per_formula_unit": 6.29, "magnetisation_T": 0.59, "site_moments_μB": {"Fe": 3.15, "Ir1": 0.05, "Ir2": 0.04}, "spin_polarisation_at_fermi_level_percent": 11, "with_spin_orbit": {"sizes_of_spin_moments_μB": {"Fe": 3.14}, "net_spin_moment_μB_per_formula_unit": 6.37}, "without_it_on_the_same_k_points": {"sizes_of_spin_moments_μB": {"Fe": 3.14}, "net_spin_moment_μB_per_formula_unit": 6.21}, "list_of_orders": [{"order": "parallel spins", "energy_meV_per_magnetic_atom": 0}, {"order": "spins opposed in none of the Fe–Fe pairs at 3.82 Å, all at 3.92 Å and half at 4.64 Å", "energy_meV_per_magnetic_atom": 3.6}, {"order": "spins opposed in none of the Fe–Fe pairs at 3.82 Å, half at 3.92 Å and half at 4.64 Å", "energy_meV_per_magnetic_atom": 12.6}, {"order": "spins opposed in all of the Fe–Fe pairs at 3.82 Å, all at 3.92 Å and half at 4.64 Å", "energy_meV_per_magnetic_atom": 12.9}]}, "ground_state": {"method": "r²SCAN", "program": "dft", "energy_above_hull_meV_per_atom": 95}, "notes_on_the_results": {"notes": ["By their coarse meshes of k-points, the list's energies can be several meV off.", "The magnetic order is undecided, since the lowest states are too close to rank with confidence. One of them has opposed spins and no net moment, and the values are for another.", "This is the lowest state found from 14 collinear starts. The list's distances and energies, per Fe, are from rougher runs with fewer k-points, on the structure relaxed from parallel spins. With the two compared states relaxed and with the full k-points, the best other state lies 0.2 meV per Fe higher. The list leaves out further states, from +23 up."]}}